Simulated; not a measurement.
{"formula": "Ca2MgAu6", "space_group": "P-3m1", "property": "plasma frequency and Fermi velocity", "method": {"name": "r²SCAN", "program": "The DFT code and BoltzTraP2 26.3.1", "known_error": "In our tests on 28 metals, its plasma frequencies missed the measured ones by 13% in the median and were mostly too high, most of all in the magnets Fe and FeSn, at 1.7 and 2.6 times the measured."}, "notes": ["BoltzTraP2 interpolated the bands from 15806 irreducible k-points. The sums over the Fermi surface are at 300 K, without spin–orbit coupling. The plasma frequency is Drude's, unscreened. All electrons are taken to have one mean free path λ, which isn't calculated. Correlations that make electrons heavier are left out."], "structure": {"cell": {"a": 5.904, "c": 6.179}, "sites": [["Ca", "2d", "1/3", "2/3", 0.1469], ["Mg", "1a", 0, 0, 0], ["Au", "6i", 0.1748, 0.8252, 0.6825]], "relaxed_in": "r²SCAN", "starting_structure": "a calculated one from the Alexandria database"}, "values": {"plasma_frequency_eV": 4.93, "rms_fermi_velocity_1e5_m_per_s": 7.29, "resistivity_times_mean_free_path_1e-16_ohm_m2": 16.4, "lowest_plasma_frequency_eV": 3.54, "highest_plasma_frequency_eV": 5.49, "resistivity_times_mean_free_path_along_best_axis_1e-16_ohm_m2": 13.9, "resistivity_times_mean_free_path_along_worst_axis_1e-16_ohm_m2": 25.9}, "ground_state": {"method": "r²SCAN", "program": "dft", "energy_above_hull_meV_per_atom": 69, "magnetic_order": "none"}, "notes_on_the_results": {"notes": ["The plasma frequency is 5.49 eV in the ab plane and 3.54 along c, with a root mean square of 4.93. On their own k-mesh, these sums have 0.36 states per eV and atom at the Fermi level.", "The resistivity times λ is 13.9 × 10⁻¹⁶ Ω m² in the ab plane and 25.9 along c, with a harmonic mean of 16.4."]}, "run_times": {"this_property": ["r²SCAN single point with band energies (9 atoms, 336 k-points, bands at 62 k-points): 24 s on 4 vCPUs (AMD EPYC).", "r²SCAN single point with band energies, 34 runs (9 atoms, 336 k-points): from 8 s (bands at 320 k-points) to 33 s (bands at 1,084 k-points) on 16 vCPUs (AMD EPYC), summing to 13 min.", "BoltzTraP2, band interpolation and Boltzmann transport, 5 runs (9 atoms, 6 bands): from 6 s (62 irreducible k-points) to 51 s (2,608 irreducible k-points) on 4 vCPUs (AMD EPYC), summing to 89 s.", "BoltzTraP2, band interpolation and Boltzmann transport, 2 runs (9 atoms, 6 bands): 5.3 min (7,588 irreducible k-points) and 27 min (15,806 irreducible k-points) on 32 vCPUs.", "Together these used 21 vCPU-hours."]}}